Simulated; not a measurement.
{"formula": "Li2Ba2AsP", "space_group": "P-6m2", "property": "spin–orbit splittings at the band edges", "method": {"name": "r²SCAN with spin–orbit coupling", "program": "dft", "known_error": "In our tests on 11 semiconductors with no atom heavier than tellurium, r²SCAN's split-off energies were typically 5% under the measured ones (in Carrier and Wei, arXiv:cond-mat/0403409), while its gaps are usually too narrow, and its spin splittings have had only one test against measurement (Sakano et al., arXiv:1205.3005)."}, "notes": ["The bands, and so the gap, were made self-consistent with spin–orbit coupling, with no atom moved.", "The remaining notes are on the crystal's structure and ground state.", "The gap in r²SCAN+rVV10 is typically 20 to 30% too narrow, by our tests."], "values": {"r²SCAN_gap_without_the_coupling_eV": 1.33, "r²SCAN_gap_with_the_coupling_eV": 1.26, "valence_top_at": "Γ", "conduction_bottom_at": "M", "valence_split_off_energy_eV": 0.19, "valence_spin_splitting_meV": 0, "valence_spin_splitting_coefficient_α_eV_Å": "under 0.05", "conduction_spin_splitting_meV": 0, "conduction_spin_splitting_coefficient_α_eV_Å": "under 0.05"}, "structure": {"cell": {"a": 4.556, "c": 8.732}, "sites": [["Li", "1a", 0, 0, 0], ["Li", "1d", "1/3", "2/3", 0.5], ["Ba", "2i", "2/3", "1/3", 0.2464], ["As", "1b", 0, 0, 0.5], ["P", "1c", "1/3", "2/3", 0]], "relaxed_in": "r²SCAN+rVV10", "starting_structure": "a calculated one from the Open Quantum Materials Database"}, "ground_state": {"method": "r²SCAN+rVV10", "program": "dft", "energy_above_hull_meV_per_atom": 2, "magnetic_order": "none"}, "notes_on_the_results": {"notes": ["Without the coupling, the valence edge at Γ has three levels within 1.0 meV. With it, the second pair of levels there lies 4.8 meV lower than the first, and the third 197 meV lower. That fits one threefold level which the crystal field has split, with a split-off energy of 194 meV, though the levels' orbitals weren't examined.", "Without the coupling, the conduction edge isn't a threefold level that lies clear of the other bands, so it gets no split-off energy.", "Spins at the valence edge: the band's two branches lie within 1 meV of each other. Near Γ they have no splitting that is linear in k, or one with a coefficient under 0.05 eV Å.", "Spins at the conduction edge: the band's two branches lie within 1 meV of each other. Near M they have no splitting that is linear in k, or one with a coefficient under 0.05 eV Å. The fit gives about 0.017, which is too small to be resolved here."]}, "run_times": {"this_property": ["r²SCAN single point, 2 runs (6 atoms): 6 s (75 k-points) and 11 s (320 k-points) on 4 vCPUs (Intel Xeon).", "r²SCAN single point with band energies, 2 runs (6 atoms, 75 k-points): 8 s (bands at 18 k-points) and 11 s (bands at 56 k-points) on 4 vCPUs (Intel Xeon).", "r²SCAN+SOC single point with band energies (6 atoms, 75 k-points, with a search for the band edges over many further k-points): 13 s on 16 vCPUs (Intel Xeon).", "Together these used 5.9 vCPU-minutes."]}}